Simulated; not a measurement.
{"formula": "Rb2AgBrCl6", "space_group": "I4/mmm", "property": "spin–orbit splittings at the band edges", "method": {"name": "r²SCAN with spin–orbit coupling", "program": "dft", "known_error": "In our tests on 11 semiconductors with no atom heavier than tellurium, r²SCAN's split-off energies were typically 5% under the measured ones (in Carrier and Wei, arXiv:cond-mat/0403409), while its gaps are usually too narrow, and its spin splittings have had only one test against measurement (Sakano et al., arXiv:1205.3005)."}, "notes": ["The bands, and so the gap, were made self-consistent with spin–orbit coupling, with no atom moved.", "The crystal has an inversion, which with time reversal keeps every level twofold, so no band's spins are split.", "Coordinates of k are in the reciprocal axes of the conventional cell.", "The remaining notes are on the crystal's structure and ground state.", "r²SCAN+rVV10 puts Cu's and Ag's filled d levels too high, so such a compound's gap is typically 1 to 2 eV too narrow, and can close."], "values": {"r²SCAN_gap_without_the_coupling_eV": 0.38, "r²SCAN_gap_with_the_coupling_eV": 0.28, "valence_top_at": "near k = (0, 0, 0.52)", "conduction_bottom_at": "Γ", "valence_spin_splitting_meV": 0, "valence_spin_splitting_coefficient_α_eV_Å": 0, "conduction_spin_splitting_meV": 0, "conduction_spin_splitting_coefficient_α_eV_Å": 0}, "structure": {"cell": {"a": 7.175, "c": 11.239}, "sites": [["Rb", "4d", 0, 0.5, 0.25], ["Ag", "2a", 0, 0, 0], ["Br", "2b", 0, 0, 0.5], ["Cl", "4e", 0, 0, 0.2137], ["Cl", "8h", 0.2572, 0.2572, 0]], "relaxed_in": "r²SCAN+rVV10", "starting_structure": "a calculated one from the Alexandria database"}, "ground_state": {"method": "r²SCAN+rVV10", "program": "dft", "energy_above_hull_meV_per_atom": 74, "magnetic_order": "none"}, "notes_on_the_results": {"notes": ["Without the coupling, neither edge is a threefold level that lies clear of the other bands, so no split-off energy is given."]}, "run_times": {"this_property": ["r²SCAN single point, 2 runs (10 atoms): 9 s (32 k-points) and 12 s (128 k-points) on 4 vCPUs (Intel Xeon).", "r²SCAN single point with band energies, 4 runs (10 atoms, 75 k-points): from 11 s (bands at 4 k-points) to 23 s (bands at 62 k-points) on 4 vCPUs (Intel Xeon), summing to 68 s.", "r²SCAN+SOC single point with band energies (10 atoms, 75 k-points, with a search for the band edges over many further k-points): 10 s on 16 vCPUs (Intel Xeon).", "Together these used 8.6 vCPU-minutes."]}}